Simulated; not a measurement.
{"formula": "Ag2C2O5", "space_group": "P1", "property": "elastic stiffness", "method": {"name": "r²SCAN, from the stresses under strains of about 1% with the atoms relaxed, at 0 K", "program": "dft", "known_error": "In our tests of r²SCAN on semiconductors and insulators without moments, the bulk modulus was typically 6% from the measured one (167 crystals), and the shear modulus 4%, mostly too high (57)."}, "notes": ["The constants are the independent ones, in Voigt's notation, with x along a and y in the plane of a and b.", "The first three moduli are a polycrystal's, as Hill's means of Reuss's and Voigt's bounds, and they give the sound speeds and the Debye temperature. The hydrostatic bulk modulus is a single crystal's, in the limit of zero pressure. The minimum conductivity is Cahill's estimate of what vibrations alone would carry in the same solid fully disordered, at high temperature, and isn't the crystal's.", "An elastically stable crystal can still have unstable vibrations.", "The remaining notes are on the crystal's structure and ground state.", "r²SCAN puts Cu's and Ag's filled d levels too high, so such a compound's gap is typically 0.8 to 1.5 eV too narrow, and can close."], "caution": "Some of these results are doubtful; see the notes after them.", "structure": {"cell": {"a": 3.791, "b": 5.283, "c": 5.696, "alpha": 75.92, "beta": 96.84, "gamma": 88.52}, "sites": [["Ag", "1a", 0, 0, 0], ["Ag", "1a", 0.2675, 0.2363, 0.3981], ["C", "1a", 0.3865, 0.5091, 0.8612], ["C", "1a", 0.6874, 0.7071, 0.5007], ["O", "1a", 0.217, 0.5777, 1.0126], ["O", "1a", 0.4921, 0.7223, 0.6932], ["O", "1a", 0.453, 0.2805, 0.8475], ["O", "1a", 0.7106, 0.9319, 0.3659], ["O", "1a", 0.8074, 0.4953, 0.4831]], "relaxed_in": "r²SCAN", "starting_structure": "a calculated one from the Alexandria database"}, "values": {"bulk_modulus_GPa": 45.9, "shear_modulus_GPa": 9.9, "young_modulus_GPa": 27.8, "poisson_ratio": 0.4, "elastically_stable": true, "elastic_constants_GPa": {"C11": 63.6, "C12": 62.2, "C13": 48.7, "C22": 98.2, "C23": 45.8, "C33": 60.3, "C44": 13.9, "C55": 21.1, "C66": 7.8, "C14": -7.8, "C15": -11.8, "C16": -12.3, "C24": -8.4, "C25": -14.7, "C26": -14.0, "C34": -10.2, "C35": -19.0, "C36": -5.7, "C45": 3.2, "C46": 0.9, "C56": 1.5}, "density_g_per_cm3": 4.84, "hydrostatic_bulk_modulus_GPa": 32.3, "bulk_modulus_bounds_GPa": [32.3, 59.5], "shear_modulus_bounds_GPa": [6.9, 12.9], "universal_anisotropy_index": 5.2, "bulk_over_shear_modulus": 4.63, "young_moduli_along_x_y_z_GPa": [10.9, 35.6, 14.9], "linear_compressibilities_along_x_y_z_per_TPa": [9.38, 4.93, 16.6], "longitudinal_sound_speed_km_per_s": 3.5, "transverse_sound_speed_km_per_s": 1.43, "mean_sound_speed_km_per_s": 1.62, "debye_temperature_K": 210, "minimum_lattice_thermal_conductivity_W_per_m_K": 0.67}, "ground_state": {"method": "r²SCAN", "program": "dft", "energy_above_hull_meV_per_atom": 80, "magnetic_order": "none"}, "notes_on_the_results": {"notes": ["The crystal is so anisotropic that its polycrystal's moduli are only a rough guide.", "The remaining notes are on the crystal's structure and ground state.", "The crystal's relaxation moved far from the starting structure."]}, "run_times": {"this_property": ["r²SCAN relaxation in a fixed cell for the elastic constants, 13 runs (9 atoms, 180 k-points): from 7 s (4 steps) to 23 s (8 steps) on 16 vCPUs (AMD EPYC), summing to 3.7 min."]}}